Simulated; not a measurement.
{"material": "Nb₃Rh on c-BN(001)", "family": "contacts to nitride semiconductors", "design": {"semiconductor": "c-BN", "face": "(001)", "contact": "Nb3Rh"}, "name": "Nb₃Rh on c-BN(001)", "semiconductor": "c-BN", "semiconductor_face": "(001)", "contact": "Nb3Rh", "contact_structure": "relaxed from COD 1538197", "contact_space_group": "Pm-3n", "spin": "none, so any magnetic order is left out", "terminating_element": null, "segregated_element": null, "method": "Periodic cells of alternating semiconductor and contact, each with two interfaces and its own orientation of the contact, which takes the strain. The learned potential PET-MAD chose each cell's endings and arrangement. Our DFT code then relaxed all but the semiconductor's middle in r²SCAN (PAW, 480 eV). A barrier joins r²SCAN's Fermi level to the bulk's HSE06 band edges through the electrostatic potential in that middle, with spin–orbit coupling in the valence edge. It and the interface energy are means of the cell's two interfaces. The interface energy is against the bulk semiconductor and the strained contact, whose strain energy is the learned potential's, at the chemical potentials given, which are in the middle of any range that is left free, and against the pure element for any added atoms. That with no reservoir has each cell at the potentials that favour it least, of those that the two crystals allow. A relaxation has settled once its forces are under 0.12 eV/Å and the next step promises under 0.03 eV, or once they are under 0.35 eV/Å and two steps have gained under 0.03 eV.", "check_against_measurements": {"summary": "This method failed its comparison with measurements on such contacts. Against published electron barriers of 13 contacts on GaN and AlN, it was 1.16 eV off (root mean square), though studies of n-type and p-type layers differ by more than that among themselves. Within one study, the difference between two contacts was 1.00 eV off, which is worse than the 0.42 eV of predicting none. AlGaN₂, BN, most compounds and interface energies are unchecked. That comparison came before the search was made to favour stoichiometric faces, and a rerun of most of its cases was still worse than predicting none. The calculated gaps of GaN and AlN are 3.15 and 5.61 eV, against a measured 3.43 (Liu et al., MRS Proceedings) and 6.02 (Physical Review B 82, 075208, 2010). So these values are this method's, and aren't known to be a real contact's.", "properties": {}}, "notes": ["with one cell, the barrier is that of the arrangement found, and another search could give a different one", "every interface is clean and at 0 K; the search lets the outer 3 to 4 Å of each crystal mix, which for a reactive metal can take up most or all of the contact, as that may be only 11 Å thick", "the search is short and can miss the lowest arrangement, and the barriers have no image lowering or band bending", "the k-mesh is shifted to leave out the zone's centre, so states at a band's very edge aren't sampled; a negative barrier means that the Fermi level lies in the band, and its size is rough", "VASP supplied the band edges' small steps from the k-mesh to the true extrema, and the spin–orbit shift", "in choosing the cells, any more or less N than a stoichiometric face has was priced at whichever end of the semiconductor's range of chemical potentials favours it least"], "electron_barrier_eV": 3.37, "hole_barrier_eV": 2.41, "hse06_band_gap_eV": 5.78, "interface_energy_J_per_m2": 3.14, "interface_energy_with_no_reservoir_J_per_m2": 3.21, "values_are": "means over the cells", "cells_without_a_result": 0, "barrier_standard_error_eV": 0.27, "barrier_standard_error_is": "from the 0.27 eV by which such a contact's cells usually scatter", "chemical_potentials_against_the_elements_eV": {"B": -1.32, "N": -1.32, "Nb": -0.21, "Rh": -0.63}, "cells": [{"contact_face": "(100)", "contact_strains_percent": [-0.7, -0.7], "area_angstrom2": 26.1, "formula": "B36N36Nb19Rh6", "electron_barrier_eV": 3.37, "hole_barrier_eV": 2.41, "interface_energy_J_per_m2": 3.14, "k_mesh": [6, 6, 1], "largest_force_eV_per_angstrom": 0.31, "relaxation_settled": true, "thickest_mixed_layer_angstrom": 0.0, "contact_atoms": 25, "contact_atoms_over_3.6_angstrom_from_the_semiconductors": 17, "structure_from_the_learned_potential": {"lattice_angstrom": [[5.11, 0.0, 0.0], [0.0, 5.11, 0.0], [0.004, 0.005, 32.534]], "species": ["Nb", "Rh", "Nb", "Nb", "Nb", "B", "B", "N", "N", "N", "N", "B", "B", "B", "B", "N", "N", "N", "N", "B", "B", "B", "B", "N", "N", "N", "N", "B", "B", "B", "B", "N", "N", "N", "N", "B", "B", "B", "B", "N", "N", "N", "N", "B", "B", "B", "B", "N", "N", "N", "N", "B", "B", "B", "B", "N", "N", "N", "N", "B", "B", "B", "B", "N", "N", "N", "N", "B", "B", "B", "B", "N", "N", "N", "N", "B", "B", "Nb", "Nb", "Rh", "Nb", "Nb", "Rh", "Nb", "Nb", "Nb", "Nb", "Nb", "Rh", "Nb", "Rh", "Nb", "Nb", "Nb", "Nb", "Nb", "Rh"], "cartesian_positions_angstrom": [[1.276, 2.549, -10.186], [1.274, 5.112, -8.954], [3.83, 3.854, -8.961], [3.83, 1.277, -8.89], [1.276, 2.564, -7.531], [2.508, 5.101, -7.162], [0.046, 5.101, -7.16], [0.006, 1.235, -6.328], [2.547, 1.235, -6.329], [0.011, 3.873, -6.312], [2.543, 3.872, -6.313], [3.833, 1.3, -5.451], [3.833, 3.806, -5.447], [1.279, 1.262, -5.39], [1.279, 3.851, -5.38], [3.832, 2.553, -4.524], [3.833, 0.0, -4.52], [1.277, 2.554, -4.504], [1.277, 0.002, -4.486], [2.561, 2.554, -3.608], [2.567, 0.001, -3.604], [5.105, 2.554, -3.608], [5.1, 0.002, -3.604], [2.555, 3.832, -2.71], [2.555, 1.278, -2.71], [5.11, 3.832, -2.71], [5.11, 1.278, -2.71], [3.832, 1.278, -1.807], [3.832, 3.832, -1.807], [1.278, 1.278, -1.807], [1.278, 3.832, -1.807], [3.832, 2.555, -0.903], [3.832, 5.11, -0.903], [1.278, 2.555, -0.903], [1.278, 5.11, -0.903], [0.0, 0.0, 0.0], [0.0, 2.555, 0.0], [2.555, 0.0, 0.0], [2.555, 2.555, 0.0], [0.0, 1.278, 0.903], [0.0, 3.832, 0.903], [2.555, 1.278, 0.903], [2.555, 3.832, 0.903], [1.278, 3.832, 1.807], [1.278, 1.278, 1.807], [3.832, 3.832, 1.807], [3.832, 1.278, 1.807], [1.278, 5.11, 2.71], [1.278, 2.555, 2.71], [3.832, 5.11, 2.71], [3.832, 2.555, 2.71], [2.555, 2.555, 3.609], [2.554, 0.0, 3.606], [0.001, 2.556, 3.609], [0.002, 0.001, 3.605], [5.112, 3.838, 4.51], [2.554, 1.272, 4.512], [2.555, 3.836, 4.512], [5.112, 1.274, 4.51], [3.835, 3.846, 5.405], [3.835, 1.266, 5.405], [1.278, 3.839, 5.409], [1.278, 1.271, 5.409], [3.835, 2.556, 6.284], [1.277, 2.555, 6.303], [3.834, 5.11, 6.323], [1.277, 5.11, 6.327], [2.575, 2.554, 7.181], [5.095, 2.554, 7.187], [2.53, 5.11, 7.25], [0.026, -0.0, 7.254], [2.597, 1.289, 8.116], [2.598, 3.821, 8.117], [5.07, 3.823, 8.128], [5.069, 1.287, 8.128], [3.828, 1.324, 8.962], [3.829, 3.787, 8.964], [1.288, 2.554, 9.331], [5.107, -0.001, 10.712], [3.837, 2.552, 10.759], [2.575, 5.107, 10.754], [1.277, 2.554, 11.992], [1.272, 5.108, 13.284], [3.836, 3.839, 13.302], [3.835, 1.275, 13.302], [1.28, 2.553, 14.566], [2.555, 5.108, 15.875], [5.113, 5.108, 15.88], [3.835, 2.555, 15.887], [1.28, 2.554, 17.172], [1.279, 5.112, 18.453], [3.833, 3.834, 18.466], [3.832, 1.281, 18.459], [1.28, 2.558, 19.776], [2.564, 5.116, 21.04], [5.108, 5.115, 21.039], [3.834, 2.546, 21.054]]}, "structure_relaxed_in_r2scan": {"lattice_angstrom": [[5.11, 0.0, 0.0], [0.0, 5.11, 0.0], [-0.01, -0.025, 32.542]], "species": ["Nb", "Rh", "Nb", "Nb", "Nb", "B", "B", "N", "N", "N", "N", "B", "B", "B", "B", "N", "N", "N", "N", "B", "B", "B", "B", "N", "N", "N", "N", "B", "B", "B", "B", "N", "N", "N", "N", "B", "B", "B", "B", "N", "N", "N", "N", "B", "B", "B", "B", "N", "N", "N", "N", "B", "B", "B", "B", "N", "N", "N", "N", "B", "B", "B", "B", "N", "N", "N", "N", "B", "B", "B", "B", "N", "N", "N", "N", "B", "B", "Nb", "Nb", "Rh", "Nb", "Nb", "Rh", "Nb", "Nb", "Nb", "Nb", "Nb", "Rh", "Nb", "Rh", "Nb", "Nb", "Nb", "Nb", "Nb", "Rh"], "cartesian_positions_angstrom": [[1.288, 2.564, -10.176], [1.29, 5.163, -8.932], [3.844, 3.924, -9.136], [3.845, 1.305, -8.731], [1.29, 2.626, -7.534], [2.58, 5.056, -7.157], [-0.0, 5.056, -7.157], [-0.002, 1.23, -6.374], [2.58, 1.23, -6.372], [0.025, 3.867, -6.286], [2.551, 3.87, -6.284], [3.844, 1.291, -5.457], [3.844, 3.799, -5.435], [1.288, 1.258, -5.424], [1.286, 3.862, -5.364], [3.837, 2.537, -4.526], [3.835, 0.005, -4.52], [1.289, 2.551, -4.517], [1.282, 0.016, -4.488], [2.568, 2.548, -3.611], [2.571, 0.006, -3.614], [5.113, 2.548, -3.617], [5.101, 0.006, -3.615], [2.555, 3.832, -2.71], [2.555, 1.278, -2.71], [5.11, 3.832, -2.71], [5.11, 1.278, -2.71], [3.832, 1.278, -1.807], [3.832, 3.832, -1.807], [1.278, 1.278, -1.807], [1.278, 3.832, -1.807], [3.832, 2.555, -0.903], [3.832, 5.11, -0.903], [1.278, 2.555, -0.903], [1.278, 5.11, -0.903], [0.0, 0.0, 0.0], [0.0, 2.555, 0.0], [2.555, 0.0, 0.0], [2.555, 2.555, 0.0], [0.0, 1.278, 0.903], [0.0, 3.832, 0.903], [2.555, 1.278, 0.903], [2.555, 3.832, 0.903], [1.278, 3.832, 1.807], [1.278, 1.278, 1.807], [3.832, 3.832, 1.807], [3.832, 1.278, 1.807], [1.278, 5.11, 2.71], [1.278, 2.555, 2.71], [3.832, 5.11, 2.71], [3.832, 2.555, 2.71], [2.554, 2.555, 3.614], [2.554, -0.001, 3.617], [0.001, 2.556, 3.612], [0.002, -0.002, 3.609], [5.109, 3.835, 4.508], [2.552, 1.278, 4.517], [2.558, 3.831, 4.517], [5.115, 1.273, 4.504], [3.841, 3.842, 5.411], [3.842, 1.268, 5.406], [1.271, 3.838, 5.409], [1.27, 1.272, 5.418], [3.845, 2.554, 6.295], [1.268, 2.558, 6.314], [3.841, 5.112, 6.317], [1.27, 5.106, 6.324], [2.576, 2.551, 7.166], [5.094, 2.552, 7.223], [2.523, 5.108, 7.236], [0.025, 0.0, 7.257], [2.584, 1.288, 8.086], [2.585, 3.817, 8.084], [5.07, 3.84, 8.169], [5.068, 1.267, 8.172], [3.78, 1.261, 8.953], [3.781, 3.849, 8.95], [1.344, 2.553, 9.33], [5.129, -0.002, 10.545], [3.879, 2.555, 10.728], [2.64, 5.108, 10.934], [1.28, 2.551, 11.972], [1.253, 5.104, 13.318], [3.863, 3.833, 13.316], [3.863, 1.272, 13.314], [1.298, 2.547, 14.574], [2.557, 5.103, 15.876], [5.115, 5.102, 15.891], [3.84, 2.551, 15.886], [1.278, 2.549, 17.169], [1.28, 5.11, 18.454], [3.831, 3.827, 18.462], [3.83, 1.274, 18.449], [1.275, 2.566, 19.765], [2.559, 5.13, 21.024], [5.108, 5.13, 21.025], [3.831, 2.521, 21.02]]}}], "notes_on_the_results": {"notes": ["the search could add or remove atoms at the chemical potentials given, as if from a reservoir, and the interface energy includes what that gained; had the two crystals been their only source, with pure elements left over, the same cells would give 3.21 J/m², or less if those elements reacted in turn"]}, "run_times": ["structure search with the learned potential PET-MAD (97 atoms): 797 s on 16 vCPUs (AMD EPYC).", "r²SCAN relaxation in our DFT code (97 atoms): 662 s on 16 vCPUs (Intel Xeon).", "r²SCAN single point in our DFT code (97 atoms): 208 s on 16 vCPUs (AMD EPYC)."]}